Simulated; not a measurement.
{"formula": "VCoSn", "space_group": "F-43m", "property": "spin–orbit splittings at the band edges", "method": {"name": "r²SCAN with spin–orbit coupling", "program": "dft", "known_error": "In our tests on 11 semiconductors with no atom heavier than tellurium, r²SCAN's split-off energies were typically 5% under the measured ones (in Carrier and Wei, arXiv:cond-mat/0403409), while its gaps are usually too narrow, and its spin splittings have had only one test against measurement (Sakano et al., arXiv:1205.3005)."}, "notes": ["The bands, and so the gap, were made self-consistent with spin–orbit coupling, with no atom moved.", "The remaining notes are on the crystal's structure and ground state.", "r²SCAN puts the magnetic metals Cr, Fe and Co too low in energy beside many of their compounds, so one that has been made can seem unstable, most of all where that element is among its competing phases.", "In an intermetallic compound, boride, carbide or silicide of a transition metal, the gap in r²SCAN can be too wide as well as too narrow."], "values": {"r²SCAN_gap_without_the_coupling_eV": 0.86, "r²SCAN_gap_with_the_coupling_eV": 0.85, "valence_top_at": "L", "conduction_bottom_at": "X", "valence_spin_splitting_meV": 0, "valence_spin_splitting_coefficient_α_eV_Å": "under 0.05", "conduction_spin_splitting_meV": 0, "conduction_spin_splitting_coefficient_α_eV_Å": "under 0.05"}, "structure": {"cell": {"a": 5.762}, "sites": [["V", "4a", 0, 0, 0], ["Co", "4c", 0.25, 0.25, 0.25], ["Sn", "4b", 0.5, 0.5, 0.5]], "relaxed_in": "r²SCAN", "starting_structure": "a calculated one from the Alexandria database"}, "ground_state": {"method": "r²SCAN", "program": "dft", "energy_above_hull_meV_per_atom": 11, "magnetic_order": "none"}, "notes_on_the_results": {"notes": ["Without the coupling, neither edge is a threefold level that lies clear of the other bands, so no split-off energy is given.", "Spins at the valence edge: the band's two branches lie within 1 meV of each other. Near L they have no splitting that is linear in k, or one with a coefficient under 0.05 eV Å. The fit gives about 0.015, which is too small to be resolved here.", "Spins at the conduction edge: the band's two branches lie within 1 meV of each other. Near X they have no splitting that is linear in k, or one with a coefficient under 0.05 eV Å. The fit gives about 0.012, which is too small to be resolved here."]}, "run_times": {"this_property": ["r²SCAN+SOC single point with band energies (3 atoms, 7×7×7 k-mesh, with a search for the band edges over many further k-points): 10 s on 4 vCPUs (AMD EPYC)."]}}